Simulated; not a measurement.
{"title": "Si₂H₆(g) → SiH₃* + SiH₃*, at two neighbouring atoms of a step's edge (bare Si and bare Si) on otherwise H-covered 4H-SiC(000-1) with bilayer steps", "sort": "dissociative adsorption", "process": "epitaxy on 4H-SiC from the vapour, or its doping, pretreatment or contamination", "equation": "Si₂H₆(g) → SiH₃* + SiH₃*", "surface": "H-covered 4H-SiC(000-1) with bilayer steps: the face that ends in C, with a strip of the top bilayer, four zigzag chains wide, that runs along ⟨11-20⟩ and repeats every eight. The slab is two atomic layers thinner between the strips. The site is at the edge that ends in atoms with one dangling bond each. At the other edge, a top atom of Si is bonded to the lower terrace, and one of C bears two H. The terraces are far narrower than an off-axis wafer's, and only one of the polytype's two sorts of bilayer is on top. Each dangling bond bears H, except at the reacting site. The site is two neighbouring atoms of a step's edge (Si and Si), which are bare. What it costs to uncover a site isn't counted. In the equation, * marks a group on the surface.", "molecules": ["disilane"], "series": [{"series": "dissociative adsorption, as the face changes (reaction: Si₂H₆(g) → SiH₃* + SiH₃*; crystal: 4H-SiC; cover of the other sites: H)", "what_changes": "the face", "here": "(000-1) with bilayer steps, at two neighbouring atoms of a step's edge (bare Si and bare Si)"}, {"series": "dissociative adsorption, as the reaction changes (crystal: 4H-SiC; face: (000-1) with bilayer steps; cover of the other sites: H; at two neighbouring atoms of a step's edge (bare Si and bare Si))", "what_changes": "the reaction", "here": "Si₂H₆(g) → SiH₃* + SiH₃*"}, {"series": "dissociative adsorption, as the site changes (reaction: Si₂H₆(g) → SiH₃* + SiH₃*; crystal: 4H-SiC; face: (000-1) with bilayer steps; cover of the other sites: H)", "what_changes": "the site", "here": "at two neighbouring atoms of a step's edge (bare Si and bare Si)"}], "method": {"slab": "The slab has 6 atomic layers, and was built at the bulk's r²SCAN+rVV10 lattice constants. Its lowest two layers are held, as is the underside's ending of H. The top's reconstruction and cover were chosen, and weren't tested against others. For this record DFT relaxed all but the 96 held atoms of the slab's 230 (Si₈₀C₈₀H₇₀), in a periodic cell of 12.30 by 21.30 Å at 90° (2.62 nm²) that is 22.5 Å high.", "dft": "Plane-wave PAW DFT in our DFT code, with a cutoff of 510 eV (around which the plane waves fade out), the single k-point (0.25, 0.25), Gaussian smearing of 0.02 eV and a dipole correction. Each gas is one molecule in a box, at the same cutoff. Structures were converged on r²SCAN+rVV10's own forces, to 0.03 eV/Å unless a doubt says otherwise, by our optimiser, in which a learned potential only chooses the next point. Each energy is then a single point with a search for lower electronic states, magnetic ones included. The values in HSE06-D3(BJ), rev-vdW-DF2, RPBE and ωB97M-V are such single points on r²SCAN+rVV10's structures, and not those methods' own minima or saddles. RPBE has no dispersion term, so can put a state that dispersion binds, as it does a large adsorbed molecule, far too high.", "search": "Paths were searched with the potential PET-MAD (PET-MAD-S 1.6, learned from r²SCAN without spin), with D3(BJ) added. From 2 choices of reacting atoms it relaxed 302 poses with the bonds half made, tried to climb from 27 of them to saddles, and drove the bonds from 78 other starts, and found 45 paths, repeats included. 2 of the lowest paths were then tried in DFT. A path, or another reaction altogether, may exist.", "zero_point_terms": "They are harmonic, from the vibrations of 18 atoms at and around the reacting bonds, with all the others held. Each is for r²SCAN+rVV10's own states, and needn't suit a method whose value is between others."}, "known_errors": ["This sort of step missed our check against measurements. Against 3 measured activation energies of hydrides' and HCl's sticking on Si(001) and Ge(001), with zero-point terms added and the lowest of our mechanisms for each, r²SCAN+rVV10 was off by 0.33 eV on average (98% of their mean size), and too low in each. On the same structures the error was 0.26 eV (77%) in HSE06-D3(BJ), 0.21 eV (62%) in rev-vdW-DF2, 0.19 eV (57%) in RPBE. An apparent activation energy of sticking is only a rough measure of the saddle's energy from the gas.", "In 94 random steps of this kind, a second search with two to four times the tries found a path more than 0.1 eV lower, or one with no barrier, in 6, where barriers averaged 1.0 eV. Six slower ones hadn't ended, and neither search can find a mechanism that wasn't among its routes.", "On our structures, mostly of non-metals, VASP's single points repeated 133 of r²SCAN+rVV10's barriers to 0.008 eV on average (1% of their mean size), and 159 reaction energies to 0.012 eV (1%). A finer k-mesh moved such values by under 0.01 eV on average (under 1%), and by 0.17 eV at most.", "Energies are electronic ones, extrapolated to no smearing, with no zero-point, thermal or entropy terms and no spin–orbit coupling. They hold for this slab and coverage, and the slab's size wasn't varied for this case."], "doubts": ["Some of these results are doubtful; see the notes after them."], "reacting_bonds": {"where_the_product's_search_began": "SiH₃ goes to a surface Si atom and SiH₃ to the other", "bonds_to_form": ["Si231–Si19", "Si232–Si18"], "bonds_to_break": ["Si231–Si232"]}, "outcome": "No path for this step was found, so the barrier is unknown. One search ended thus: “It reacted in another way first.” The product is the lowest that a separate search with the potential found, relaxed by DFT.", "values": [{"quantity": "barrier", "definition": "No path was found.", "eV": null}, {"quantity": "reaction energy", "definition": "The energy of the surface after the step less that of the reactants apart. It's negative where the step releases energy.", "eV": {"r²SCAN+rVV10": -2.66, "HSE06-D3(BJ)": -3.16, "rev-vdW-DF2": -2.7, "RPBE": -1.63, "ωB97M-V": -3.2}, "agreement": "The slab's 4 methods with dispersion agree on the sign, and span 0.54 eV, or 20% of r²SCAN+rVV10's value. RPBE, without dispersion, has the same sign as r²SCAN+rVV10.", "zero_point_term_to_add_eV": {"r²SCAN+rVV10": 0.09}}], "notes": ["RPBE's values are less sure, since the program warned of the surface before the step (changed order)."], "states": {"about": "All of these are r²SCAN+rVV10's, unless a key names another method. An atom's number is its place in the cell, and a bonded neighbour is any atom within about 1.3 times the sum of the covalent radii, which at a saddle can be a mere contact. Energies count from the surface before the step, with any arriving gas far away. Stiff vibrations are the harmonic ones above 1300 cm⁻¹, of the atoms around the reacting bonds alone. Bader's charges are left out where their basins were doubtful, and on a slab with covalent bonds between like atoms, where their signs can mislead. Löwdin's are on another scale, and are too positive by the electrons that their orbitals miss, as their mean shows. Atoms' moments are Hirshfeld's. A slab's gap and edges are those of the whole thin slab at its k-points, surface states and underside included, so they aren't the material's own. Those points omit Γ, so they can overstate even the slab's gap, and serve only to compare states. Where a molecule has no bound empty level, its LUMO is a state of its box. The dipole is the whole cell's, and is positive where its positive end is on top.", "in_order": [{"state": "the surface before the step", "is": "a minimum", "stiff_vibrations_per_cm": [3014, 3014, 3021], "bonded_neighbours_Å": {"Si18": "C1 1.87, C2 1.87, C46 1.88", "Si19": "C3 1.87, C2 1.87, C47 1.88"}, "loewdin_charges_e": {"Si18": 0.81, "Si19": 0.81, "mean of all atoms": 0.04}, "moments_muB": {"cell": 2.0, "Si19": 0.6, "Si18": 0.6, "C2": 0.11}, "gap_eV": {"r²SCAN+rVV10": 1.71, "HSE06-D3(BJ)": 2.13}, "band_edges_from_the_vacuum_eV": {"r²SCAN+rVV10": {"highest_filled": -3.64, "lowest_empty": -1.94}, "HSE06-D3(BJ)": {"highest_filled": -3.94, "lowest_empty": -1.81}}, "dipole_e_Å": 2.48}, {"state": "the arriving gas", "is": "a molecule of Si₂H₆", "lengths_Å": {"Si231–Si232": 2.34}, "stiff_vibrations_per_cm": [2209, 2214, 2215, 2216, 2224, 2225], "bonded_neighbours_Å": {"Si231": "H236 1.48, H237 1.48, H238 1.48, Si232 2.34", "Si232": "H235 1.48, H234 1.48, H233 1.48, Si231 2.34"}, "loewdin_charges_e": {"Si231": 0.4, "Si232": 0.4, "mean of all atoms": 0.05}, "homo_lumo_gap_eV": {"r²SCAN+rVV10": 7.19, "HSE06-D3(BJ)": 7.45}}, {"state": "the surface after the step", "is": "a minimum", "energy_eV": -2.66, "lengths_Å": {"Si231–Si19": 2.39, "Si232–Si18": 2.4, "Si231–Si232": 3.54}, "bonded_neighbours_Å": {"Si18": "C1 1.88, C2 1.88, C46 1.90, Si232 2.40", "Si19": "C3 1.88, C2 1.88, C47 1.90, Si231 2.39", "Si231": "H236 1.48, H238 1.49, H237 1.49, Si19 2.39", "Si232": "H234 1.49, H233 1.49, H235 1.49, Si18 2.40"}, "loewdin_charges_e": {"Si18": 0.86, "Si19": 0.86, "Si231": 0.3, "Si232": 0.3, "mean of all atoms": 0.04}, "gap_eV": {"r²SCAN+rVV10": 3.28, "HSE06-D3(BJ)": 3.88}, "band_edges_from_the_vacuum_eV": {"r²SCAN+rVV10": {"highest_filled": -4.69, "lowest_empty": -1.41}, "HSE06-D3(BJ)": {"highest_filled": -5.09, "lowest_empty": -1.21}}, "dipole_e_Å": 2.27}]}, "structures": {"about": "Positions in Å of the reacting groups and the atoms that hold them, with the vacuum along +z. The slab is periodic in its plane, so two bonded atoms may be printed a cell apart. The minima and saddles are r²SCAN+rVV10's.", "the surface before the step": "C1 1.53 9.73 13.13; C2 4.61 9.72 13.13; C3 7.70 9.73 13.13; Si18 3.07 8.87 12.50; Si19 6.16 8.86 12.50; C46 3.07 8.88 10.62; C47 6.15 8.88 10.62", "the surface after the step": "C1 1.52 9.76 13.12; C2 4.61 9.73 13.14; C3 7.71 9.75 13.13; Si18 3.06 8.85 12.56; Si19 6.17 8.85 12.55; C46 3.07 8.86 10.66; C47 6.15 8.86 10.66; Si231 6.38 6.85 13.86; Si232 2.84 6.88 13.91; H233 1.47 6.86 14.47; H234 3.11 5.53 13.37; H235 3.74 7.09 15.08; H236 7.74 6.26 13.81; H237 6.20 7.34 15.26; H238 5.45 5.71 13.64"}, "notes_on_the_results": {"doubts": ["One of the potential's lowest adsorbed complexes reacted as DFT relaxed it, by this step or another, so there may be a way with no barrier, or a deeper well before the saddle.", "The single point of the surface before the step has a force of 0.11 eV/Å, where the run that made its structure had 0.02.", "The program warned of the electronic state or energy of the surface before the step (changed order)."]}, "run_times": ["relaxations with the learned potential PET-MAD and D3(BJ) (230 atoms): 50 s on 8 vCPUs (Intel Xeon).", "r²SCAN+rVV10 relaxation in our DFT code, with the learned potential PET-MAD choosing the steps, 14 runs (230 to 238 atoms): 86 to 3,717 s each on 16 vCPUs (AMD EPYC, Intel Xeon).", "r²SCAN+rVV10 single point in our DFT code, with a search for lower electronic states, 14 runs (230 to 238 atoms): 230 to 675 s each on 16 vCPUs (AMD EPYC, Intel Xeon).", "search for the step's paths with the learned potential PET-MAD and D3(BJ), 2 runs (238 atoms): 11,228 to 16,670 s each on 16 vCPUs (AMD EPYC, Intel Xeon).", "r²SCAN+rVV10 relaxation of a molecule in our DFT code, with the learned potential PET-MAD choosing the steps (8 atoms): 16 s on 8 vCPUs (AMD EPYC).", "r²SCAN+rVV10 single point of a molecule in our DFT code, with a search for lower electronic states (8 atoms): 25 s on 8 vCPUs (AMD EPYC).", "r²SCAN+rVV10 search for saddles and their ends in our DFT code, with the learned potential PET-MAD choosing the steps, 2 runs (238 atoms): 7,636 to 8,983 s each on 16 vCPUs (AMD EPYC).", "search for the lowest product with the learned potential PET-MAD and D3(BJ) (238 atoms): 891 s on 16 vCPUs (AMD EPYC).", "rev-vdW-DF2 single point of a molecule in our DFT code, with a search for lower electronic states (8 atoms): 11 s on 8 vCPUs (AMD EPYC).", "RPBE single point of a molecule in our DFT code, with a search for lower electronic states (8 atoms): 6 s on 8 vCPUs (AMD EPYC).", "HSE06-D3(BJ) single point of a molecule in our DFT code, with a search for lower electronic states (8 atoms): 13 s on 8 vCPUs (AMD EPYC).", "ωB97M-V single point of a molecule in our DFT code, with a search for lower electronic states (8 atoms): 54 s on 8 vCPUs (AMD EPYC).", "rev-vdW-DF2 single point in our DFT code, with a search for lower electronic states, 4 runs (230 to 238 atoms): 87 to 320 s each on 16 vCPUs (AMD EPYC).", "RPBE single point in our DFT code, with a search for lower electronic states, 4 runs (230 to 238 atoms): 151 to 284 s each on 16 vCPUs (AMD EPYC, Intel Xeon).", "HSE06-D3(BJ) single point in our DFT code, with a search for lower electronic states, 2 runs (230 atoms): 30 to 31 s each on one H200.", "ωB97M-V single point in our DFT code, with a search for lower electronic states, 2 runs (230 atoms): 98 to 106 s each on one H200.", "HSE06-D3(BJ) single point in our DFT code, with a search for lower electronic states (238 atoms): 2,052 s on 16 vCPUs (AMD EPYC 9755).", "a run of our DFT code that needed more memory (238 atoms): 3,184 s on 16 vCPUs (Intel Xeon).", "ωB97M-V single point in our DFT code, with a search for lower electronic states (238 atoms): 2,629 s on 32 vCPUs (Intel Xeon).", "r²SCAN+rVV10 force constants by finite differences in our DFT code, 4 runs (230 to 238 atoms): 2,324 to 3,853 s each on 16 vCPUs (AMD EPYC, Intel Xeon).", "r²SCAN+rVV10 force constants by finite differences in our DFT code (8 atoms): 80 s on 8 vCPUs (AMD EPYC).", "HSE06-D3(BJ) single point in our DFT code, with a search for lower electronic states (238 atoms): 29 s on one H100.", "ωB97M-V single point in our DFT code, with a search for lower electronic states (238 atoms): 83 s on one H100."]}